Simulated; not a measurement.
{"formula": "Ru2NbGa", "space_group": "P4/mmm", "property": "plasma frequency and Fermi velocity", "method": {"name": "r²SCAN", "program": "The DFT code and BoltzTraP2 26.3.1", "known_error": "In our tests on 28 metals, its plasma frequencies missed the measured ones by 13% in the median and were mostly too high, most of all in the magnets Fe and FeSn, at 1.7 and 2.6 times the measured."}, "notes": ["BoltzTraP2 interpolated the bands from 312 irreducible k-points. The sums over the Fermi surface are at 300 K, without spin–orbit coupling. The plasma frequency is Drude's, unscreened. All electrons are taken to have one mean free path λ, which isn't calculated. Correlations that make electrons heavier are left out."], "values": {"plasma_frequency_eV": 3.9, "rms_fermi_velocity_1e5_m_per_s": 4.74, "resistivity_times_mean_free_path_1e-16_ohm_m2": 17.7, "lowest_plasma_frequency_eV": 2.23, "highest_plasma_frequency_eV": 4.51, "resistivity_times_mean_free_path_along_best_axis_1e-16_ohm_m2": 13.7, "resistivity_times_mean_free_path_along_worst_axis_1e-16_ohm_m2": 42.9}, "structure": {"cell": {"a": 3.123, "c": 6.017}, "sites": [["Ru", "2g", 0, 0, 0.2554], ["Nb", "1c", 0.5, 0.5, 0], ["Ga", "1d", 0.5, 0.5, 0.5]], "relaxed_in": "r²SCAN", "starting_structure": "a calculated one from the Open Quantum Materials Database"}, "ground_state": {"method": "r²SCAN", "program": "dft", "energy_above_hull_meV_per_atom": 108, "magnetic_order": "none"}, "notes_on_the_results": {"notes": ["The plasma frequency is 4.51 eV in the ab plane and 2.23 along c, with a root mean square of 3.90. On their own k-mesh, these sums have 0.38 states per eV and atom at the Fermi level.", "The resistivity times λ is 13.7 × 10⁻¹⁶ Ω m² in the ab plane and 42.9 along c, with a harmonic mean of 17.7.", "The remaining notes are on the crystal's structure and ground state.", "The crystal lies 108 meV per atom above another structure of this formula, one from the Materials Project in space group Fm-3m."]}, "run_times": {"this_property": ["r²SCAN single point with band energies, 3 runs (4 atoms, 810 k-points): from 5 s (bands at 126 k-points) to 12 s (bands at 320 k-points) on 4 vCPUs (AMD EPYC), summing to 28 s.", "BoltzTraP2, band interpolation and Boltzmann transport, 2 runs (4 atoms, 4 bands): 7 s (126 irreducible k-points) and 7 s (312 irreducible k-points) on 4 vCPUs (Intel Xeon).", "Together these used 2.8 vCPU-minutes."]}}